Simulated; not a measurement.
{"formula": "Sr2Ni3RhSb4", "space_group": "P-4m2", "property": "orbital make-up of the electronic states", "method": {"name": "r²SCAN, with Löwdin's projections of the states", "program": "our DFT code", "known_error": "In our tests on 61 crystals, our DFT code and VASP agreed within 0.05 eV on a centre and 1 point on a share nine times in ten, but another choice of orbitals often changes a share by 10 to 60% of itself, and typically moves a centre by 0.1 eV, or by 0.3 for an early metal's d and 0.7 for a metal's p."}, "notes": ["Our DFT code projects the states on free atoms' orbitals, made orthogonal by Löwdin's method, and our own script averages over energy, so counts and shares are approximate.", "A shell's centre is the mean energy of the middle 80% of its filled states, over all its element's atoms, and its marks are the means around their 10% and 90% points. Its count includes its share of the bonds, so a formally empty shell has one too.", "Energies are from the Fermi level, and states are counted down to −12 eV, or −17 for Sb 5s and Sb 5p. A shell may have gaps between its marks, so its centre is a mean and needn't be a level. Weight in a distant band can pull a mark far out, and the centre too.", "Densities of states are of both spins, and are converged to about 5%, except beside narrow peaks and in dips. Those at the Fermi level are averaged over about 0.1 eV, so beside a steep edge they take in its tail.", "The rest of the states lies in shells that aren't named, such as most elements' outer s, or in no orbital, as between the atoms. Most metals' empty p shells aren't projected on, so their neighbours' counts and shares take in part of that weight.", "The empty d shell of Sr is projected on for the shares, and not for the counts.", "The d shell of Sr is wide enough to take in part of the neighbours' states, so its weight at the Fermi level can be too high.", "These states are calculated without spin–orbit coupling, which would split Sb 5p."], "structure": {"cell": {"a": 4.537, "c": 10.212}, "sites": [["Sr", "2g", 0, 0.5, 0.2454], ["Ni", "1a", 0, 0, 0], ["Ni", "2g", 0, 0.5, 0.6201], ["Rh", "1b", 0.5, 0.5, 0], ["Sb", "1c", 0.5, 0.5, 0.5], ["Sb", "1d", 0, 0, 0.5], ["Sb", "2g", 0, 0.5, 0.8717]], "relaxed_in": "r²SCAN", "starting_structure": "a calculated one from the Alexandria database"}, "values": {"filled_shells": {"Ni 3d": {"electrons_per_atom": 9.0, "centre_eV": -1.83, "lower_mark_eV": -3.2, "upper_mark_eV": -0.9}, "Rh 4d": {"electrons_per_atom": 8.6, "centre_eV": -2.42, "lower_mark_eV": -4.2, "upper_mark_eV": -0.8}, "Sb 5s": {"electrons_per_atom": 1.7, "centre_eV": -9.91, "lower_mark_eV": -11.5, "upper_mark_eV": -5.2}, "Sb 5p": {"electrons_per_atom": 3.8, "centre_eV": -3.56, "lower_mark_eV": -5.8, "upper_mark_eV": -0.9}}, "states_at_the_fermi_level_per_eV_per_atom": 0.63, "mean_states_per_eV_per_atom_in_ranges_from_the_fermi_level": {"−1.5 to 0 eV": 0.92, "−0.3 to 0 eV": 0.66, "0 to 0.3 eV": 0.55, "0 to 1.5 eV": 0.4}, "shares_at_the_fermi_level_percent": {"Ni 3d": 35, "Sb 5p": 27, "Rh 4d": 16, "Sr 4d": 12, "Sb 5s": 4, "the rest": 6}, "states_at_the_fermi_level_per_eV_per_atom_of_its_element": {"Sr 4d": 0.39, "Ni 3d": 0.73, "Rh 4d": 1.0, "Sb 5s": 0.065, "Sb 5p": 0.42}}, "ground_state": {"method": "r²SCAN", "program": "our DFT code", "energy_above_hull_meV_per_atom": 15, "magnetic_order": "none"}, "notes_on_the_results": {"notes": ["Within 1.5 eV of the Fermi level the density of states, per eV and atom and averaged over about 0.1 eV, is highest (2.10) at the lower end of that range. Within 1.5 eV of the Fermi level it is lowest (0.27) at the upper end of that range."]}, "run_times": {"this_property": ["Our DFT code, r²SCAN single point with density of states, 2 runs (10 atoms, 256 k-points, 1,575-point k-mesh for the density of states): 35 to 37 s each on 16 vCPUs (AMD EPYC).", "Of these, the runs added for the analysis of the shells (methods run: r²SCAN) used 9.9 vCPU-minutes.", "Of these, the runs added for the analysis of the Fermi level (methods run: r²SCAN) used 9.3 vCPU-minutes.", "A calculation may also rest on runs that weren't added for it."]}}